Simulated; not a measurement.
{"formula": "Rb3Y3ThTe8", "space_group": "R-3m", "property": "relaxed structure and formation energy", "method": {"name": "r²SCAN+rVV10", "program": "our DFT code"}, "notes": ["A learned potential took the relaxation's first steps, and DFT finished it. No distortion of lower symmetry was looked for, except any that an order of spins or orbitals brings, so the crystal may be unstable against one.", "The values with spin–orbit coupling rest on a further run, with no atom moved. All the others leave it out. In our tests on ThN and ThTe, the coupling raised the formation energy by 0.01 eV per atom in our DFT code, but by 0.06 and 0.03 in VASP.", "The hull is built from a list of measured and predicted phases of these elements, in the same method. Most of those were relaxed by a learned potential and then loosely by DFT, which in a few left the potential's cell as it was.", "In our tests the cohesive energies of 22 transition metals missed by 0.4 eV per atom on average, and a compound carries its elements' errors in proportion.", "In our tests the cohesive energies of Th to Cm missed by up to 1 eV per atom.", "A label such as Te1 counts that element's sites, in the structure's order.", "The formation energy is relative to bcc Rb, hcp Y (ferromagnetic in r²SCAN+rVV10, unlike the real metal; the moments lower that metal by about 40 meV per Y atom), fcc Th and trigonal Te.", "Our list of phases has no other structure of this formula, so none was compared.", "Thorium has no stable isotope, so this crystal is radioactive.", "The gap in r²SCAN+rVV10 is typically 20 to 30% too narrow, by our tests.", "With spin–orbit coupling a gap in r²SCAN+rVV10 is usually too narrow, so it needn't be nearer the real one than the gap without."], "structure": {"cell": {"a": 8.923, "c": 25.625}, "sites": [["Rb", "9d", 0.5, 0, 0.5], ["Y", "9e", 0.5, 0, 0], ["Th", "3a", 0, 0, 0], ["Te", "6c", 0, 0, 0.2663], ["Te", "18h", 0.1637, 0.8363, 0.5987]], "relaxed_in": "r²SCAN+rVV10", "before_relaxation": {"source": "a calculated one from the Alexandria database", "space_group": "R-3m", "cell": {"a": 8.992, "c": 26.118}, "sites": [["Rb", "9d", 0.5, 0, 0.5], ["Y", "9e", 0.5, 0, 0], ["Th", "3a", 0, 0, 0], ["Te", "6c", 0, 0, 0.2672], ["Te", "18h", 0.1642, 0.8358, 0.6]]}}, "values": {"formation_energy_eV_per_atom": -1.605, "energy_above_hull_meV_per_atom": 8, "cohesive_energy_eV_per_atom": 4.4, "band_gap_eV": 1.62, "gap_is_direct": true, "least_direct_gap_eV": 1.62, "density_g_per_cm3": 5.01, "volume_Å3_per_atom": 39.26, "magnetic_order": "none", "formation_energy_with_spin_orbit_eV_per_atom": -1.598, "band_gap_with_spin_orbit_eV": 1.34, "least_direct_gap_with_spin_orbit_eV": 1.34, "dimensions_of_bonding": 3, "is_polar": false, "nearest_neighbours_Å": {"Y–Te": 3.09, "Th–Te": 3.15, "Rb–Te": 3.63}, "neighbours": {"Rb": "6 Te at 3.63 Å [RbTe₆ octahedron, angles 76 to 104°]", "Y": "6 Te (4 at 3.09 and 2 at 3.10 Å) [YTe₆ octahedron]", "Th": "6 Te at 3.15 Å [ThTe₆ octahedron]", "Te1": "3 Y at 3.10 Å and 3 Rb at 3.63 Å", "Te2": "2 Y at 3.09 Å, 1 Th at 3.15 Å and 2 Rb at 3.63 Å"}, "lowest_mixture_of_other_formulas": [{"formula": "RbYTe2", "space_group": "R-3m", "share_of_atoms": 0.8, "formation_energy_eV_per_atom": -1.66, "structure_is_by_analogy": true}, {"formula": "ThTe2", "space_group": "Pnma", "share_of_atoms": 0.2, "formation_energy_eV_per_atom": -1.425, "structure_is_by_analogy": true}], "energy_above_that_mixture_meV_per_atom": 8}, "notes_on_the_results": {"notes": ["Through its 6 Te, Y shares edges with 4 Y and 2 Th. Through its 6 Te, Th shares edges with 6 Y. That count leaves out Rb.", "No moments survive from a start with parallel spins.", "The band gap is direct, at Γ."], "on_the_method": {"known_error": "On compounds with a large volume per atom in our tests, it missed measured formation enthalpies by 0.06 eV per atom and volumes by 1.7% on average. Its competing phases and elements may have used any of our builds. Put on one zero, their energies agreed within 0.13 meV per atom in nine of ten, but about one magnetic run in fifty ended in another state."}}, "run_times": {"relaxation_and_ground_state": ["The learned potential PET-MAD, first guess at the structure, which DFT may not use (15 atoms): 12 s on 4 vCPUs (AMD EPYC).", "Our DFT code, r²SCAN+rVV10 single point, 2 runs (15 atoms, 16 k-points): 6 s and 16 s (spin-polarised) on 4 vCPUs (AMD EPYC).", "Our DFT code, r²SCAN+rVV10 relaxation (15 atoms, 16 k-points, 6 steps): 19 s on 4 vCPUs (AMD EPYC).", "Our DFT code, r²SCAN+rVV10 relaxation (15 atoms, 108 k-points, 2 steps): 14 s on 16 vCPUs (Intel Xeon).", "Our DFT code, r²SCAN+rVV10 single point with band energies (15 atoms, 16 k-points, bands at 26 k-points): 10 s on 16 vCPUs (Intel Xeon).", "Our DFT code, r²SCAN+rVV10 single point with band energies (15 atoms, 16 k-points, bands at 3 k-points): 9 s on 4 vCPUs (AMD EPYC).", "Our DFT code, r²SCAN+rVV10+SOC single point with band energies, 2 runs (15 atoms, 16 k-points): 9 s (bands at 9 k-points) and 13 s (with a search for the band edges over many further k-points) on 16 vCPUs.", "Together these used 16 vCPU-minutes."]}}